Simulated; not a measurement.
{"formula": "ThRu3Si2", "space_group": "P6/mmm", "property": "electric field gradients and quadrupole couplings", "method": {"name": "r²SCAN", "program": "dft", "known_error": "In our tests on 74 crystals, 83 quadrupole couplings of various elements lay typically 10% from the measured ones, and within 25% four times in five, though small ones can be far off."}, "notes": ["The gradients are for atoms at rest. Vzz is the tensor's principal value of largest size. A coupling is the size of eQVzz/h, for the isotope's tabulated quadrupole moment Q (Stone, IAEA, INDC(NDS)-0833, 2021).", "Spin–orbit coupling is left out, which can move the gradients at and beside Th. In our tests it moved some heavy elements' by next to nothing, and Bi's in Bi₂Se₃ by over half.", "We haven't compared a gradient at Th with measurement, so the known error doesn't cover it."], "caution": "Some of these results are doubtful; see the notes after them.", "structure": {"cell": {"a": 5.635, "c": 3.57}, "sites": [["Th", "1a", 0, 0, 0], ["Ru", "3g", 0.5, 0, 0.5], ["Si", "2c", "1/3", "2/3", 0]], "relaxed_in": "r²SCAN", "starting_structure": "a calculated one from the Materials Project"}, "values": {"sites": {"Th": {"Vzz_1e21_V_per_m2": 44.6, "asymmetry": 0.0, "isotope": "229Th", "quadrupole_coupling_size_MHz": 3351, "highest_NQR_line_MHz": 1005}, "Ru": {"Vzz_1e21_V_per_m2": 7.95, "asymmetry": 0.14, "Vzz_axis": "along c", "isotope": "101Ru", "quadrupole_coupling_size_MHz": 88.4, "highest_NQR_line_MHz": 26.4}, "Si": {"Vzz_1e21_V_per_m2": -2.82, "asymmetry": 0.0}}}, "ground_state": {"method": "r²SCAN", "program": "dft", "energy_above_hull_meV_per_atom": 56, "magnetic_order": "none"}, "notes_on_the_results": {"notes": ["By Löwdin's projections, Ru's d orbitals hold 7.50 electrons, and dxy + dx²−y² − (dxz + dyz)/2 − dz² is −0.04, with z along the axis of Vzz. These counts move charge from anions to cations, so they compare only between sites with like neighbours, and to about 0.03 electron. A positive imbalance makes Vzz more positive, but uneven p orbitals, which aren't counted, often outweigh it.", "At Th and Si, a coarser mesh of k-points may change the gradient by up to a quarter, or by 0.04 × 10²¹ V/m² where it is small."]}, "run_times": {"this_property": ["r²SCAN single point with electric field gradients (6 atoms, 5,175 k-points): 14 s on 16 vCPUs (Intel Xeon).", "r²SCAN single point with electric field gradients (6 atoms, 2,592 k-points): 20 s on 4 vCPUs (AMD EPYC).", "r²SCAN single point (6 atoms, 1,134 k-points): 12 s on 4 vCPUs (AMD EPYC).", "Together these used 5.9 vCPU-minutes."]}}